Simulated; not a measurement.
{"formula": "Fe4RhIr", "space_group": "C2/m", "property": "Mössbauer parameters", "of": {"nucleus": "193Ir"}, "method": {"name": "r²SCAN", "program": "dft", "known_error": "These runs use the DFT code's usual PAW data, as the ground state did."}, "notes": ["The hyperfine field rests on the calculated magnetic order, leaves out its orbital and dipolar parts, which can be as large, and isn't given as a value. It has hardly been tested at this nucleus, and may be several times off.", "Spin–orbit coupling is left out, which can move the gradients at and beside Ir. In our tests it moved some heavy elements' by next to nothing, and Bi's in Bi₂Se₃ by over half.", "The gradients are those of the magnetic state, whose order, uneven filling of the orbitals or slight distortion can give a site a gradient or an asymmetry that the structure's symmetry forbids.", "The line was fitted to shifts from −2.26 to +0.26 mm/s, so one outside that range may be further off.", "The remaining notes are on the crystal's structure and ground state.", "r²SCAN puts the magnetic metals Cr, Fe and Co too low in energy beside many of their compounds, so one that has been made can seem unstable, most of all where that element is among its competing phases.", "The magnetic orders were compared without spin–orbit coupling, which is strong on Rh and Ir, and can change which is lowest.", "r²SCAN can give a metal moments that are too large, or that the real one lacks, and can choose the wrong order."], "values": {"sites": {"Ir": {"isomer_shift_mm_per_s": 0.32, "quadrupole_splitting_mm_per_s": 0.31, "Vzz_1e21_V_per_m2": 1.94, "asymmetry": 0.47, "Vzz_axis": "at 53° to its shortest bond (to Fe)", "contact_hyperfine_field_T": null}}}, "structure": {"cell": {"a": 9.503, "b": 2.926, "c": 5.861, "beta": 107.96}, "sites": [["Fe", "4i", 0.3295, 0, 0.1639], ["Fe", "4i", 0.3291, 0, 0.6653], ["Rh", "2a", 0, 0, 0], ["Ir", "2c", 0, 0, 0.5]], "relaxed_in": "r²SCAN", "starting_structure": "a calculated one from the Alexandria database"}, "ground_state": {"method": "r²SCAN", "program": "dft", "energy_above_hull_meV_per_atom": 7, "magnetic_order": "ferromagnetic"}, "notes_on_the_results": {"notes": ["The parameters are for atoms at rest. Velocities are for the γ ray of 73 keV. The splitting has the sign of eQVzz, for the ground level's tabulated quadrupole moment Q of +751 mb (Stone, IAEA, INDC(NDS)-0833, 2021).", "At Ir the calculation gives a contact hyperfine field of −143.0 T, counted as positive along the crystal's net spin moment.", "By Löwdin's projections in the DFT code, Ir's d orbitals hold 8.14 electrons, and dxy + dx²−y² − (dxz + dyz)/2 − dz² is −0.01, with z along the axis of Vzz. These counts move charge from anions to cations, so they compare only between sites with like neighbours, and to about 0.03 electron. A positive imbalance makes Vzz more positive, but uneven p orbitals, which aren't counted, often outweigh it.", "The isomer shift is against Ir metal, from the density at the nucleus by a straight line that is fitted to the measured shifts of 7 sites. So few sites make the known error itself unsure, and five of them are complex ions, which we calculated in salts of our own choice."]}, "run_times": {"this_property": ["r²SCAN single point with electric field gradients (6 atoms, 5,670 k-points, spin-polarised): 98 s on 16 vCPUs (Intel Xeon).", "r²SCAN single point with electric field gradients on a coarser k-mesh as a check (6 atoms, 2,940 k-points, spin-polarised): 94 s on 16 vCPUs (Intel Xeon).", "r²SCAN single point (6 atoms, 1,152 k-points, spin-polarised): 50 s on 16 vCPUs (AMD EPYC).", "Together these used 65 vCPU-minutes."]}}